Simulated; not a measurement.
{"formula": "C13H18N2OS", "space_group": "Cc", "property": "refractive index and optical absorption", "method": {"name": "r²SCAN+rVV10 by independent particles, moved to HSE06's gap, without excitons, local fields, phonons or spin–orbit coupling", "program": "dft", "known_error": "In our tests on three crystals of molecules or rare-gas atoms the refractive index was 6 to 9% too high, partly because their relaxed cells are denser than the measured ones."}, "notes": ["Local fields, which are strong in a molecule or a molecular ion, would lower the index most along its bonds, and can halve the birefringence, though they hardly changed a carbonate's.", "The onsets rest on HSE06's gap, which is too narrow in such crystals, and leave out excitons, which lower a real edge and so take back much of that error, or reverse it. In our two tests, that gap lay 0.3 and 0.4 eV above the measured edge of absorption.", "Coordinates of k are in the reciprocal axes of the conventional cell.", "The remaining notes are on the crystal's structure and ground state.", "In a crystal of molecules, the gap in r²SCAN+rVV10 was typically 35 to 45% narrower than by G₀W₀ in our tests."], "values": {"refractive_index_at_long_wavelengths": 1.77, "electronic_permittivity": 3.15, "refractive_index_at_589_nm": 1.82, "refractive_index_at_589_nm_by_polarisation": {"at 22° from a": 1.71, "along b": 1.83, "at 43° from c": 1.93}, "birefringence_at_long_wavelengths": 0.196, "birefringence_at_589_nm": 0.225, "abbe_number": 21, "onset_of_direct_absorption_at_1_per_μm_eV": 4.22, "onset_above_band_gap_eV": 0.05, "onset_of_direct_absorption_at_10_per_μm_eV": 4.3, "direct_absorption_at_589_nm_per_μm": 0, "efficiency_of_an_ideal_solar_cell_0.5_μm_thick_by_direct_absorption_percent": 0.0}, "structure": {"cell": {"a": 10.325, "b": 14.344, "c": 8.88, "beta": 111.81}, "sites": [["C", "4a", 0, 0.0125, 0], ["C", "4a", 0.0083, 0.3075, 0.4409], ["C", "4a", 0.0234, 0.1075, 0.9846], ["C", "4a", 0.0859, 0.0347, 0.6376], ["C", "4a", 0.0933, 0.3092, 0.7463], ["C", "4a", 0.128, 0.1541, 0.1066], ["C", "4a", 0.1377, 0.3628, 0.4521], ["C", "4a", 0.1902, 0.0117, 0.2617], ["C", "4a", 0.2106, 0.1069, 0.2472], ["C", "4a", 0.2561, 0.3449, 0.614], ["C", "4a", 0.2953, 0.4089, 0.8883], ["C", "4a", 0.3943, 0.1117, 0.5051], ["C", "4a", 0.4706, 0.1733, 0.0884], ["H", "4a", 0.0285, 0.2326, 0.4344], ["H", "4a", 0.0675, 0.3277, 0.8504], ["H", "4a", 0.0699, 0.1084, 0.6487], ["H", "4a", 0.1148, 0.4376, 0.4405], ["H", "4a", 0.1225, 0.2351, 0.758], ["H", "4a", 0.1481, 0.2275, 0.0952], ["H", "4a", 0.1741, 0.343, 0.3553], ["H", "4a", 0.2526, 0.027, 0.8688], ["H", "4a", 0.2851, 0.2708, 0.6205], ["H", "4a", 0.3322, 0.0805, 0.5687], ["H", "4a", 0.3481, 0.3852, 0.6251], ["H", "4a", 0.372, 0.4957, 0.7604], ["H", "4a", 0.3837, 0.217, 0.0871], ["H", "4a", 0.4203, 0.175, 0.8297], ["H", "4a", 0.4569, 0.0578, 0.4768], ["H", "4a", 0.438, 0.1004, 0.0875], ["H", "4a", 0.4643, 0.1643, 0.5812], ["H", "4a", 0.4579, 0.3551, 0.377], ["O", "4a", 0.3078, 0.1591, 0.3624], ["N", "4a", 0.2144, 0.3637, 0.7522], ["N", "4a", 0.3947, 0.4662, 0.8729], ["S", "4a", 0.2704, 0.3966, 0.0658]], "relaxed_in": "r²SCAN+rVV10", "starting_structure": "a measured one from the Crystallography Open Database"}, "ground_state": {"method": "r²SCAN+rVV10", "program": "dft", "energy_above_hull_meV_per_atom": 157, "magnetic_order": "none"}, "notes_on_the_results": {"notes": ["Every transition is moved up by 0.81 eV, which makes the least direct gap 4.20 eV, as in HSE06. The band gap in HSE06 is 4.18 eV, and without phonons nothing is absorbed between the two.", "The transition across r²SCAN+rVV10's least direct gap, at the zone-boundary point k = (0, 1, 0), is forbidden or nearly so: its Kane energy 2|p|²/m is under 0.01 eV. The first transition at that point whose mean Kane energy is 1 eV or more lies 0.31 eV higher. But absorption is strong just above that gap, so the transition across the least direct gap doesn't describe the edge.", "Some polarisation reaches 1 per μm at 4.21 eV, and at 4.29 eV all of them do, a spread of 0.08 eV. The first polarisation lies along b and the last at 12° from c, 90° apart.", "Up to 11 eV, the mean ε₂, smoothed by 0.1 eV, has peaks of 3.4 at 4.9 eV, 2.2 at 6.2 eV and 1.4 at 7.1 eV."]}, "run_times": {"this_property": ["HSE06 single point with band energies (70 atoms, 12 k-points, bands at 6 k-points): 40 s on 16 vCPUs (AMD EPYC).", "r²SCAN+rVV10 single point with independent-particle optics (70 atoms, 30 k-points, 249 bands, k·p interpolation between the k-points): 80 s on 16 vCPUs (Intel Xeon).", "r²SCAN+rVV10 single point with independent-particle optics (70 atoms, 30 k-points, 1 k-point for the optics, 95 empty bands): 53 s on 16 vCPUs (Intel Xeon).", "Together these used 46 vCPU-minutes."]}}